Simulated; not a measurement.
{"formula": "AuRhS2", "space_group": "R-3m", "property": "large polarons", "method": {"name": "r²SCAN, by Fröhlich's model and Feynman's solution of it, from the band masses, the Born charges and the vibrations at Γ", "program": "dft", "known_error": "In our tests on six simple semiconductors and halides, the electrons' coupling lay within 20% of the value that follows from measurements in five (listed by Devreese, arXiv:cond-mat/0004497) and was half of it in CuCl (whose measured phonon we took from memory), and holes, edges of d or f bands and compounds of Pb, Bi or Po weren't tested."}, "notes": ["Spin–orbit coupling is left out. Where an edge is made of the levels of Au, other than s levels, it can change that carrier's mass severalfold, and the other values change with the mass.", "Masses are in electron masses, at the polar phonons' energy from each band edge, and α is the Fröhlich coupling. The model leaves out short-range forces, which can trap a carrier whatever its α.", "Here k is in the reciprocal vectors of the cell that is given."], "caution": "Some of these results are doubtful; see the notes after them.", "structure": {"cell": {"a": 3.548, "c": 20.897}, "sites": [["Au", "3a", 0, 0, 0], ["Rh", "3b", 0, 0, 0.5], ["S", "6c", 0, 0, 0.1099]], "relaxed_in": "r²SCAN", "starting_structure": "a calculated one from the Open Quantum Materials Database"}, "values": {"electron_frohlich_coupling": 0.052, "electron_polaron_binding_meV": 0.65, "electron_polaron_mass_m_e": 0.35, "hole_frohlich_coupling": 0.093, "hole_polaron_binding_meV": 1.1, "hole_polaron_mass_m_e": 0.83, "mean_longitudinal_polar_phonon_meV": 12}, "ground_state": {"method": "r²SCAN", "program": "dft", "energy_above_hull_meV_per_atom": 0, "magnetic_order": "none"}, "notes_on_the_results": {"notes": ["ε∞ is 12.39 and ε₀ is 12.8, and 1/ε∞ − 1/ε₀, as a mean over directions, is 0.00247. The longitudinal polar modes that screen most lie between 11 and 22 meV.", "Electrons, at a point near k = (0, 0.32, 0.87): the conductivity mass is 0.35, and α uses ⟨√m⟩² = 0.37. Summed over the polar modes, α is 0.05, and with a mean phonon of 12 meV the length √(ħ/2mω) is 29.0 Å. The polaron is bound by 0.65 meV, and its mass is 0.35.", "Holes, at a point near k = (0.17, 0, 1.12): the conductivity mass is 0.82, and α uses ⟨√m⟩² = 1.1. Summed over the polar modes, α is 0.09, and with a mean phonon of 12 meV the length √(ħ/2mω) is 17.1 Å. The polaron is bound by 1.1 meV, and its mass is 0.83. With the band's anisotropy, the coupling is taken to add to the polaron's mass as α = 0.11 would in a round band. By direction and band, the masses run from about 0.37 to 4.2 or more, so one mass stands for them only roughly.", "With so narrow a calculated gap, ε∞ and a light band's mass can be far off, and the polarons' values with them.", "The remaining notes are on the crystal's structure and ground state.", "At its size, the gap in r²SCAN is typically 20 to 40% too narrow, by our tests, and can be under half the real one."]}, "run_times": {"this_property": ["r²SCAN DFPT Γ-point phonons, permittivity and Born charges with their ground state (4 atoms, 338 k-points, further k-points of its own for the field's response): 23 s on 16 vCPUs (AMD EPYC).", "r²SCAN single point with band energies, 4 runs (4 atoms, 196 k-points): from 3 s (bands at 1 k-point) to 9 s (bands at 197 k-points) on 4 vCPUs (AMD EPYC), summing to 21 s.", "Together these used 7.5 vCPU-minutes."]}}